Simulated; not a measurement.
{"formula": "LaRh2In", "space_group": "P6_3/mmc", "property": "electric field gradients and quadrupole couplings", "method": {"name": "r²SCAN", "program": "dft", "known_error": "In our tests on 74 crystals, 83 quadrupole couplings of various elements lay typically 10% from the measured ones, and within 25% four times in five, though small ones can be far off."}, "notes": ["The gradients are for atoms at rest. Vzz is the tensor's principal value of largest size. A coupling is the size of eQVzz/h, for the isotope's tabulated quadrupole moment Q (Stone, IAEA, INDC(NDS)-0833, 2021).", "Spin–orbit coupling is left out, which can move the gradients at and beside In. In our tests it moved some heavy elements' by next to nothing, and Bi's in Bi₂Se₃ by over half."], "caution": "Some of these results are doubtful; see the notes after them.", "structure": {"cell": {"a": 4.541, "c": 9.315}, "sites": [["La", "2c", "1/3", "2/3", 0.25], ["Rh", "4f", "1/3", "2/3", 0.582], ["In", "2a", 0, 0, 0]], "relaxed_in": "r²SCAN", "starting_structure": "a calculated one from the Alexandria database"}, "values": {"sites": {"La": {"Vzz_1e21_V_per_m2": -7.26, "asymmetry": 0.0, "isotope": "139La", "quadrupole_coupling_size_MHz": 36.1, "highest_NQR_line_MHz": 7.75}, "Rh": {"Vzz_1e21_V_per_m2": 0.81, "asymmetry": 0.0}, "In": {"Vzz_1e21_V_per_m2": 13.0, "asymmetry": 0.0, "Vzz_axis": "along c", "isotope": "115In", "quadrupole_coupling_size_MHz": 243, "highest_NQR_line_MHz": 40.6}}}, "ground_state": {"method": "r²SCAN", "program": "dft", "energy_above_hull_meV_per_atom": 89, "magnetic_order": "none"}, "notes_on_the_results": {"notes": ["By Löwdin's projections, In's p orbital along the axis of Vzz holds 0.63 electrons, and the two across it 0.70 each on average. These counts move charge from anions to cations, so they compare only between sites with like neighbours, and to about 0.03 electron. In our tests an imbalance of under 0.2 electron followed the gradient poorly.", "At La and Rh, a coarser mesh of k-points may change the gradient by up to a quarter, or by 0.04 × 10²¹ V/m² where it is small."]}, "run_times": {"this_property": ["r²SCAN single point with electric field gradients (8 atoms, 2,916 k-points): 20 s on 16 vCPUs (Intel Xeon).", "r²SCAN single point with electric field gradients (8 atoms, 1,372 k-points): 22 s on 4 vCPUs (Intel Xeon).", "r²SCAN single point (8 atoms, 726 k-points): 31 s on 4 vCPUs (Intel Xeon).", "Together these used 8.9 vCPU-minutes."]}}